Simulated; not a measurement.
{"step": "Al(C2H5)Br* → AlBr* + C2H5*", "face": "γ-TiAl(110)", "about": "Part of a network of reactions for the thermal atomic layer deposition of TiAl on itself. The slab was cut from the crystal at rev-vdW-DF2's lattice (a = 2.808, c = 4.064 Å), and is 8.4 Å thick, with its lowest 57% of atoms held and Al outermost. Its indices are those of the usual four-atom cell, whose a is √2 times that one. In rev-vdW-DF2 it had the lowest surface energy, by only 1 to 3%, of 8 endings of 5 low-index faces that aren't polar, each in its smallest cell, at chemical potentials midway between those of the film's equilibria with its two neighbouring solids. In rev-vdW-DF2's tests of this slab with Cl, CO and an adatom, a finer k-mesh than the energies' moved an energy of adsorption by up to 0.02 eV (1.3%), a wider cell (where the site was the same) by 0.02 eV (1.4%), and more held layers by 0.09 eV (6.0%), where the percentages are of those energies' mean size. The film is taken to be this form of the crystal, though it may grow in another, or be amorphous. The clean slab has no moment in rev-vdW-DF2, but r²SCAN+rVV10 has a magnetic state that is 5 meV an atom lower, which isn't used.", "method": "Plane-wave PAW DFT in our DFT code. rev-vdW-DF2 made the structures and vibrations, from starts that learned potentials proposed, and r²SCAN+rVV10, optB88-vdW and RPBE are single points on those structures. optB88-vdW is close kin to rev-vdW-DF2, so their agreement shows little, and RPBE has no dispersion, so it binds large fragments too weakly. A star marks what is adsorbed. Each fragment is alone in its cell on a clean face, where a film that grows is crowded and rough. Energies are electronic, with no zero-point energy unless they say so. The slab is Al48Ti36, with its lowest 48 atoms held, in a cell of 1.37 nm² by 25 Å, with a dipole correction. Its k-mesh is 2×2 shifted for structures and 3×3 for energies, which are extrapolated from a Gaussian smearing of 0.2 eV. Each energy had a search for lower electronic states. rev-vdW-DF2's also tested for a magnet, and the other methods have spin only where it found one. Wavenumbers are with the slab held still, so by the reduced mass the stretch of a bond to one of its atoms is too low, by up to about half where that atom is much the lighter. Reactants and products are each at their lowest found, and apart, from runs that aren't among those timed here. Atoms count as bonded within 1.22 times the sum of their covalent radii plus 0.1 Å, and hollows of different stacking aren't told apart.", "search": "The learned potential PET-MAD began 18 scans and 40 guesses with the bonds half made, and refined the lowest, which it also tried at 24 other places. Another learned potential climbed from 32 copies of the lowest tops. DFT tried 3 of the lowest paths, and a lower one may exist. Moves between sites and conformers are taken to be faster than the step. One calculator jumped between all these structures, which is the likely cause of any warning on its trajectory's energy.", "known_errors": ["Against 15 barriers of small molecules on Ru, Rh, Ir and NiAl, derived from measurements (three are those of functionals that match molecular beams, one of them RPBE), the mean absolute error was 0.41 eV (46% of the mean size) in rev-vdW-DF2, 0.50 (55%) in r²SCAN+rVV10, 0.35 (39%) in optB88-vdW and 0.16 (18%) in RPBE. On average rev-vdW-DF2 put the 7 from the gas 0.56 eV (77%) too low, the 5 splittings on the surface 0.29 eV (31%) too low and the 3 recombinations 0.28 eV (22%) too high. In rev-vdW-DF2, 29 differences between them of over 0.2 eV (0.87 on average) were 58% off, and 86% had the right sign. So rev-vdW-DF2 missed our pass mark (0.2 eV and 25%, with differences under 50% off and 85% right in sign). RPBE met it. Trends between faces are barely tested. No measured case had a halogen, a precursor or a large ligand, or was on Mo or a silicide.", "In all 26 whole reactions that were checked against tabulated enthalpies (of metal halides, carbonyls and RuO₄), all four methods put the way from the gaseous precursor to the film too far uphill, by a mean 1.6 to 1.9 eV a molecule (47% to 57% of the mean size). Their spread doesn't show this error, and how it's shared among the steps is unknown.", "A random 162 steps were searched again on PET-MAD alone, about three times as hard and from another seed. In rev-vdW-DF2 its top was over 0.1 eV lower (about 14% of a typical barrier) in 24, and that much higher in 11. Only 10 of the lower ones were converged saddles that lead to the products, and those were at most 0.5 eV lower.", "As a test of the program alone, VASP made r²SCAN+rVV10 single points on the same structures for 1099 steps of smaller fragments without spin. Its barriers differed from our DFT code's by a mean 0.004 eV (0.6% of their mean size), and by at most 0.03."], "outcome": "The top is a saddle that was converged on DFT's forces, with a negative curvature along its mode. DFT relaxations from its two sides gave the structures before and after it. Those could stop at 0.05 eV/Å, so either may be a shelf and no true minimum.", "top_above_the_reactants_eV": {"rev-vdW-DF2": 0.38, "r²SCAN+rVV10": 0.38, "optB88-vdW": 0.39, "RPBE": 0.44, "range": "0.06 eV, 15% of their mean size (0.01 eV without RPBE)"}, "reaction_energy_eV": {"rev-vdW-DF2": 0.36, "r²SCAN+rVV10": 0.39, "optB88-vdW": 0.34, "RPBE": 0.27, "range": "0.12 eV, 35% of their mean size (0.05 eV without RPBE)", "signs": "agree"}, "rates": {"about": "By transition-state theory, at kT/h over the highest in free energy of the top and the two sides, with no tunnelling, diffusion or count of equivalent paths. Where two fragments meet, a constant is per site, and is to be multiplied by both coverages. The adsorbate's atoms vibrate harmonically on a rigid slab, with imaginary modes and those under 50 cm⁻¹ raised to that, which understates the entropy of what is loosely bound.", "°C": [200, 300, 400], "forward": {"rev-vdW-DF2_zero_point_change_to_the_top_eV": -0.02, "rev-vdW-DF2_prefactor_over_the_top_at_300_°C_per_s": "8.7e+11", "log10_rate_constant_per_s": {"rev-vdW-DF2": [8.0, 8.7, 9.2], "r²SCAN+rVV10": [8.1, 8.8, 9.2], "optB88-vdW": [8.0, 8.7, 9.2], "RPBE": [7.4, 8.2, 8.8], "range": [0.7, 0.6, 0.4], "range_without_RPBE": [0.1, 0.1, 0.0]}}, "backward": {"rev-vdW-DF2_zero_point_change_to_the_top_eV": -0.01, "rev-vdW-DF2_prefactor_over_the_top_at_300_°C_per_s": "6.6e+11", "log10_rate_constant_per_s": {"rev-vdW-DF2": [11.6, 11.6, 11.7], "r²SCAN+rVV10": [12.0, 11.9, 11.9], "optB88-vdW": [11.3, 11.4, 11.5], "RPBE": [10.0, 10.3, 10.6], "range": [2.0, 1.6, 1.3], "range_without_RPBE": [0.7, 0.5, 0.4]}}}, "in_rev-vdW-DF2": {"apart": {"Al(C2H5)Br*": "Al to 4 Al and 1 Ti; Br to 1 Al", "AlBr*": "Al to 4 Al and 1 Ti", "C2H5*": "C to 1 Al"}, "along_the_path": {"before": {"eV_against_the_top_on_the_structures_mesh": -0.36, "parting_Al1–C3_Å": 1.99, "bonded": "Al to 4 Al and 1 Ti; Br to 1 Al"}, "top": {"eV_against_the_top_on_the_structures_mesh": 0.0, "parting_Al1–C3_Å": 2.61, "bonded": "Al to 4 Al and 1 Ti; C to 1 Al"}, "after": {"eV_against_the_top_on_the_structures_mesh": -0.05, "parting_Al1–C3_Å": 3.33, "bonded": "Al to 4 Al and 1 Ti; C to 1 Al"}}, "at_the_top": {"bonds_to_the_slab_Å": {"Al1–Ti(s)": [2.56], "Al1–Al(s)": [2.64, 2.82, 2.88, 3.02], "C3–Al(s)": [2.09]}, "own_bonds_Å": {"Al1–Br2": 2.31, "C3–H4": 1.11, "C3–H5": 1.11, "C3–C6": 1.53, "C6–H7": 1.1, "C6–H8": 1.1, "C6–H9": 1.1}, "bader_charge_e": -0.97, "bader_charges_e": {"Al1": 0.57, "Br2": -0.77, "C3": -0.74, "H4": -0.0, "H5": -0.01, "C6": 0.02, "H7": -0.03, "H8": -0.02, "H9": 0.0}, "work_function_eV": {"clean": 4.29, "with_it": 4.47}, "d_band_centre_of_the_bonded_atoms_when_clean_eV": 1.13, "largest_move_of_a_slab_atom_Å": 0.37, "wavenumbers_cm-1": "54i 22 63 78 102 122 153 163 204 240 388 422 513 866 925 979 1146 1194 1362 1384 1426 1440 2884 2907 2912 2961 2982", "structure_Å": "Al1 0.00 0.00 1.23; Br2 0.91 0.56 3.28; C3 -2.05 -1.16 2.35; H4 -2.63 -2.10 2.43; H5 -1.12 -1.41 2.89; C6 -2.80 -0.03 3.06; H7 -2.26 0.94 3.00; H8 -3.79 0.13 2.62; H9 -2.94 -0.23 4.14; Ti(s) 0.09 0.26 -1.31; Al(s) -2.16 -1.17 0.27; Al(s) 2.26 -1.14 -0.01; Al(s) -1.98 1.67 -0.03; Al(s) 2.21 1.64 -0.02"}}, "run_times": ["a search for a fragment's poses with the learned potential PET-MAD (93 atoms): 938 s on 16 vCPUs (Intel Xeon).", "a search for a step's saddles with the learned potential PET-MAD (93 atoms): 2,344 s on 16 vCPUs (Intel Xeon).", "rev-vdW-DF2 search for a saddle and its ends in our DFT code, with the learned potential PET-MAD choosing the steps, 2 runs (93 atoms): 317 to 571 s each on 16 vCPUs (AMD EPYC).", "rev-vdW-DF2 relaxation of a slab in our DFT code (84 atoms): 24 s on 16 vCPUs (AMD EPYC).", "rev-vdW-DF2 single point on a slab in our DFT code, with a search for lower electronic states, 3 runs (84 to 93 atoms): 22 to 434 s each on 16 vCPUs (AMD EPYC, Intel Xeon).", "r²SCAN+rVV10 single point on a slab in our DFT code, with a search for lower electronic states, 2 runs (84 to 93 atoms): 85 to 396 s each on 16 vCPUs (AMD EPYC, Intel Xeon).", "optB88-vdW single point on a slab in our DFT code, with a search for lower electronic states, 2 runs (84 to 93 atoms): 35 to 64 s each on 16 vCPUs (AMD EPYC).", "RPBE single point on a slab in our DFT code, with a search for lower electronic states, 2 runs (84 to 93 atoms): 26 to 49 s each on 16 vCPUs (AMD EPYC).", "searches for saddles and their ends with a learned potential, and not DFT (93 atoms): 37 s on one shared H100.", "rev-vdW-DF2 force constants of an adsorbate by finite differences in our DFT code, 2 runs (93 atoms): 346 to 608 s each on 16 vCPUs (AMD EPYC, Intel Xeon)."]}